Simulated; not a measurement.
{"formula": "Ca2Ir3Al9", "space_group": "Cmcm", "property": "vacancy", "of": {"defect": "Al vacancy", "site": ["Al", "8f", 0, 0.3345, 0.0438], "charge": 0}, "method": {"name": "r²SCAN supercell, relaxed in a fixed cell", "program": "dft", "known_error": "In 25 pure metals the vacancy's energy was 0.3 eV from the measured one on average and up to 1.1 eV off; no alloy or metallic compound was checked, and of magnetic compounds only two oxides, whose O vacancies were 0.3 and 0.9 eV too high."}, "notes": ["It is in a supercell of 84 atoms that repeats every 9.6 Å.", "In the compound the chemical potential of Al is at most its element's, and wherever it is lower, the vacancy costs less by as much.", "An element's sites are numbered in the order in which the structure lists them.", "The values leave out spin–orbit coupling."], "structure": {"cell": {"a": 12.945, "b": 7.586, "c": 9.606}, "sites": [["Ca", "8g", 0.161, 0.167, 0.25], ["Ir", "4a", 0, 0, 0], ["Ir", "8e", 0.3285, 0, 0], ["Al", "4c", 0, 0.8692, 0.25], ["Al", "8f", 0, 0.3345, 0.0438], ["Al", "8g", 0.1056, 0.5588, 0.25], ["Al", "16h", 0.1665, 0.1687, 0.5697]], "relaxed_in": "r²SCAN", "starting_structure": "a measured one from the Crystallography Open Database"}, "values": {"formation_energy_with_its_atom_put_in_its_element_eV": 2.42, "the_same_with_no_atom_moved_eV": 2.79, "element_as": "fcc Al (space group Fm-3m)", "change_of_net_moment_muB": 0.0}, "ground_state": {"method": "r²SCAN", "program": "dft", "energy_above_hull_meV_per_atom": 0, "magnetic_order": "none"}, "notes_on_the_results": {"notes": ["Of the sites that DFT relaxed, the cheapest is Al2.", "Relaxing moves the nearest atoms: 3 Ir by 0.10 Å outwards on average; 5 Al by between 0.28 Å inwards and 0.03 Å outwards.", "A learned potential (PET-OMat) gave DFT its first guesses, and found no other low minimum by pushing the atoms around this vacancy. From the undistorted crystal, DFT reached the same energy. Also relaxed: Al4, 0.07 eV higher (its largest move is Al's 0.32 Å); Al3, 0.30 eV higher (its largest move is Ca's 0.34 Å); Al1, 0.42 eV higher (its largest move is Ca's 0.17 Å). Part of that comparison is only on the relaxation's coarser k-points."]}, "run_times": {"this_property": ["The learned potential PET-OMat, relaxations of a supercell with a vacancy (83 atoms, 4 defect positions): 54 s on 16 vCPUs (Intel Xeon).", "r²SCAN relaxation in a fixed cell, 8 runs (16 k-points): from 31 s (84 atoms, 5 steps) to 93 s (83 atoms, 6 steps) on 16 vCPUs, summing to 6.8 min.", "r²SCAN single point, 21 runs: from 19 s (83 atoms, 16 k-points) to 5.2 min (83 atoms, 16 k-points, spin-polarised) on 16 vCPUs, summing to 36 min.", "r²SCAN single point (28 atoms, 48 k-points): 25 s on 4 vCPUs (Intel Xeon).", "Together these used 12 vCPU-hours.", "Its runs, timed or not, include those on the perfect crystal, but not any shared ones behind its element's energy."]}}